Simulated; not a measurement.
{"material": "amorphous Ge₃₃As₃₀Sb₆Te₃₁", "nominal_atomic_percent": {"As": 30.0, "Ge": 33.0, "Sb": 6.0, "Te": 31.0}, "how_its_cells_were_made": "A learned potential (a NEP) cooled 6 melts of about 100 atoms (starting temperature 1200 K) at 0.7 K/ps, under 0.3 GPa, and another, PET-MAD, annealed them. VASP, in r²SCAN+rVV10 without spin, then relaxed each glass's atoms and volume at 0 K. The melts were cooled under a load, which was chosen to bring six trial glasses near their measured densities. So fast a quench leaves more disorder than a real glass has, and the composition may really crystallise or unmix.", "cell": "Number 2 of 6. One cell's values scatter about the glass's.", "atoms_in_the_cell": {"As": 30, "Ge": 33, "Sb": 6, "Te": 31}, "structure": {"method": "A learned potential's quench, last relaxed in r²SCAN+rVV10 by our DFT code.", "cubic_cell_side_angstrom": 14.034, "positions_angstrom": {"As": [[0.32, 9.52, 12.91], [2.6, 12.04, 7.86], [7.03, 4.95, 10.14], [0.09, 13.08, 0.88], [0.87, 0.11, 5.27], [5.89, 8.36, 13.51], [0.4, 12.09, 8.93], [4.5, 6.78, 4.63], [0.43, 2.6, 5.29], [3.23, 0.48, 6.16], [13.59, 9.74, 8.79], [2.88, 12.09, 3.14], [3.46, 5.13, 11.05], [5.53, 9.13, 1.82], [3.78, 7.44, 2.37], [13.49, 13.74, 7.34], [9.86, 13.8, 5.06], [4.21, 3.42, 3.3], [3.34, 10.86, 1.02], [7.4, 10.52, 8.44], [8.61, 11.19, 12.64], [0.54, 5.41, 8.17], [1.49, 4.02, 12.08], [10.44, 3.2, 0.68], [7.65, 8.62, 2.96], [3.27, 10.05, 4.44], [5.17, 10.24, 6.06], [7.49, 0.95, 2.07], [7.34, 5.41, 12.59], [1.52, 10.86, 5.94]], "Ge": [[11.36, 7.59, 12.07], [5.64, 10.18, 10.09], [6.2, 10.63, 12.47], [4.59, 13.5, 4.24], [3.24, 10.67, 9.8], [8.72, 3.34, 12.96], [6.02, 4.87, 4.22], [7.39, 1.42, 13.68], [6.35, 8.31, 5.04], [7.21, 4.53, 6.41], [11.34, 12.66, 6.73], [1.45, 11.52, 13.64], [4.72, 12.34, 13.63], [7.94, 7.02, 9.03], [2.89, 2.8, 5.37], [4.31, 5.23, 1.28], [9.1, 10.82, 10.15], [5.04, 1.21, 2.54], [13.19, 7.78, 4.99], [3.79, 3.28, 9.31], [12.45, 3.52, 13.2], [0.15, 3.04, 7.73], [11.99, 13.3, 13.65], [7.61, 12.92, 7.65], [6.44, 12.23, 5.42], [9.16, 1.5, 6.78], [10.27, 4.58, 7.87], [4.98, 4.52, 12.93], [1.76, 4.92, 0.42], [8.03, 11.05, 3.64], [10.3, 0.71, 1.23], [3.71, 0.48, 0.53], [5.94, 1.95, 8.88]], "Sb": [[1.42, 8.83, 10.54], [1.1, 1.02, 13.38], [12.59, 4.82, 2.81], [11.47, 8.71, 1.38], [13.97, 5.84, 10.78], [12.74, 11.54, 3.89]], "Te": [[12.61, 1.05, 11.79], [9.61, 3.8, 5.3], [7.14, 5.06, 1.9], [2.82, 12.64, 11.58], [8.39, 2.69, 10.11], [12.05, 10.77, 12.44], [8.6, 13.81, 12.03], [5.64, 13.5, 9.35], [12.25, 6.39, 7.5], [0.92, 2.66, 1.66], [11.73, 2.35, 8.3], [6.42, 1.84, 6.26], [10.76, 12.75, 9.32], [8.41, 7.38, 6.43], [3.73, 4.66, 7.1], [11.39, 10.15, 6.01], [6.96, 12.41, 1.59], [5.4, 7.62, 9.62], [9.26, 7.89, 13.72], [3.35, 7.83, 13.11], [1.7, 1.64, 9.31], [11.26, 4.91, 11.13], [10.37, 11.35, 2.22], [10.7, 6.9, 3.45], [1.21, 8.57, 7.06], [10.18, 8.43, 9.73], [11.59, 1.1, 3.59], [5.02, 1.85, 12.6], [0.18, 9.41, 2.86], [13.41, 6.27, 0.47], [0.83, 5.76, 4.27]]}}, "density": {"method": "The volume that VASP's r²SCAN+rVV10 gave after the learned potential's quench.", "known_error": "It was about 4% under the measured density in 32 chalcogenide glasses and films.", "g_per_cm3": 5.61}, "thermal_conductivity": {"method": "Calculated by the harmonic theory of Allen and Feldman, in r²SCAN+rVV10 without spin, by our plane-wave PAW DFT code. That relaxed the cell's atoms again at its volume, to 0.003 eV/Å, and found its force constants by perturbation theory, at 300 eV and Γ. They were interpolated to 4×4×4 wavevectors. The long-ranged forces of the Born charges are left out in this cell, where the filled and empty levels at that k-point, which may be a defect's, lie within 0.5 eV, and the levels there are smeared by 0.05 eV. A mode's diffusivity sums its couplings to the others by the heat flux, and we gave that sum's delta function a Gaussian's standard deviation of 0.38 meV, which is four spacings of the lower half of the modes. The modes have Bose–Einstein statistics, and the structure is frozen at every temperature. Anharmonicity, the long free paths of sound waves, any electrons' heat and a film's interfaces are left out.", "known_error": "It usually reads low, and it failed its check on changes. For about 35 chalcogenide glasses and films at room temperature, it gave a median of about 0.75 of the measured value, and 0.6 to 1.15 for eight in ten. Most bulk selenides read about 0.7, as did Ge₂Sb₂Te₅, the best-measured film, while one laboratory's films and two Te-rich glasses mostly read high. It followed the changes among bulk Ge–Ga–Se glasses, but among like tellurides it did worse than assuming none. Other temperatures are unchecked, and many such glasses soften or crystallise below 600 K.", "at_300_k_w_per_m_k": 0.182, "along_x_y_and_z_at_300_k_w_per_m_k": [0.166, 0.199, 0.182], "by_temperature_w_per_m_k": {"100 K": 0.166, "150 K": 0.175, "200 K": 0.179, "250 K": 0.181, "300 K": 0.182, "400 K": 0.183, "500 K": 0.184, "600 K": 0.184}}, "run_times": ["r²SCAN+rVV10 relaxation, perturbation theory and Allen–Feldman sums in our DFT code (100 atoms): 839 s on 16 vCPUs (AMD EPYC)."]}